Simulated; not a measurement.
{"formula": "Nb2WMn", "space_group": "P4/mmm", "property": "optical response and colour of a metal", "method": {"name": "r²SCAN", "program": "dft", "known_error": "In our tests on 21 metals, its reflectance near 633 nm missed the measured one by 4 percentage points in the median, but by 19 to 28 in copper, TiN and AuAl₂, and in an earlier test by 38 in VN."}, "notes": ["The spectrum is that of independent particles, without local fields or spin–orbit coupling. The free electrons' damping isn't calculated, but taken as 0.1 eV. The transitions between bands are smeared by 0.1 eV, and their lifetimes, which would smooth peaks and dips, are left out.", "A reflectance is a flat surface's at normal incidence, and the colour is that of its mirror reflection in daylight. They and ε are means over polarisations. The film is free-standing and has that mean ε, and the sunlight is AM1.5G. The sphere is far smaller than the wavelength, and a value for a range is a mean over photon energy.", "These are the figures of the magnetic order that is given, and can change much with that order. The plasma energy and colour can be far off if the moments are false.", "The lowest plasmon is taken as the first energy at which ε₁ rises through zero with an ε₂ under 2, or under 5 if that zero is sharp. The strongest peak of energy loss can lie far higher. Over 8 eV ε₁ often grazes zero, so the plasmon can be many eV wide, and another zero could have counted. Its energy hasn't been tested against measurement.", "The remaining notes are on the crystal's structure and ground state.", "r²SCAN can give a metal moments that are too large, or that the real one lacks, and can choose the wrong order."], "caution": "The crystal's structure or ground state is in some doubt; see the notes after the results.", "values": {"unscreened_plasma_energy_of_free_electrons_eV": 4.66, "least_unscreened_plasma_energy_over_polarisations_eV": 3.26, "polarisation_of_plasmon_and_onset": "across c", "lowest_plasmon_eV": 21.45, "interband_onset_eV": null, "reflectance_percent": {"450 nm": 57, "550 nm": 59, "633 nm": 62, "650 nm": 62}, "permittivity_at_633_nm": {"ε1": -3.9, "ε2": 28}, "interband_ε2": {"0.5 eV": 63, "0.75 eV": 67, "1 eV": 67, "1.25 eV": 47, "1.5 eV": 41, "2 eV": 27, "3 eV": 20, "5 eV": 16}, "plasmonic_quality_−ε1/ε2_at_633_nm": 0.14, "colour_CIELAB": {"L*": 81, "a*": 1, "b*": 2, "C*": 3}, "sunlight_absorbed_by_an_opaque_piece_percent": 36, "daylight_through_a_10_nm_film_percent": 16, "width_of_hyperbolic_range_eV": 0.0, "absorption_of_a_small_sphere_in_water_um2_per_um3": {"400 to 700 nm": 11, "700 to 1350 nm": 3.3}, "mean_interband_ε2_from_800_to_2500_nm": 58}, "structure": {"cell": {"a": 3.197, "c": 6.359}, "sites": [["Nb", "2g", 0, 0, 0.2505], ["W", "1c", 0.5, 0.5, 0], ["Mn", "1d", 0.5, 0.5, 0.5]], "relaxed_in": "r²SCAN", "starting_structure": "a calculated one from the Alexandria database"}, "ground_state": {"method": "r²SCAN", "program": "dft", "energy_above_hull_meV_per_atom": 73, "magnetic_order": "antiferromagnetic"}, "notes_on_the_results": {"notes": ["The free electrons' plasma energy is 4.66 eV (5.2 across c and 3.3 along c). The plasmon is given for light polarised across c, where the crystal conducts best. That polarisation's ε₁ first rises through zero at 0.75 eV, but with an ε₂ of 63 that is too damped to count as a plasmon. The lowest zero that is sharp, or has little loss, is the plasmon at 21.45 eV.", "Up to 8 eV, the mean ε₂ of the transitions between bands has local peaks of 69 at 0.7 eV and 19 at 4.6 eV. For light polarised across c, the ε₂ of the transitions between bands is already over 1 at 0.3 eV, the lowest energy that is looked at, so no onset is given. A clear window, in which it stays under 1 just above the plasmon, is looked for only where the plasmon lies under 5 eV.", "At 633 nm, by axis, ε is 0.18 + 28i across c and −12 + 28i along c. Depending on the polarisation, it reflects 59% across c and 68% along c, a contrast of 9 points.", "The absorption of a small sphere of it in water has no strong, clear peak between 0.5 and 5 eV, but rises to 32 μm² per μm³ by 5 eV. The sphere's plasmon needs ε₁ near −3.5 and a small ε₂.", "From 0.3 eV, the lowest energy that is looked at, to 0.74 eV, ε₁ is negative for one polarisation and positive for another, and that is the widest of several such stretches. But to count as hyperbolic it has to be larger in size than ε₂ in both, and no such range is 0.05 eV wide. Within that stretch it comes nearest at 0.48 eV, where ε is −49 + 69i across c and 38 + 105i along c.", "The remaining notes are on the crystal's structure and ground state.", "Against the structure on which the magnetic orders were first compared, the lowest one's relaxation strains the crystal by up to 1.4% and shifts atoms by up to 0.06 Å."]}, "run_times": {"this_property": ["r²SCAN single point with independent-particle optics (8 atoms, 676 k-points, 338-point k-mesh for the optics, 137 bands, k·p interpolation between the k-points, spin-polarised): 3.5 min on 4 vCPUs (AMD EPYC)."]}}